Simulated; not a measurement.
{"formula": "K(HF)(H2PO4)", "space_group": "P2_1/c", "property": "lattice thermal conductivity", "of": {"temperature_K": 300}, "method": {"name": "the phonons' Boltzmann equation with three-phonon, four-phonon and isotope scattering, and wave-like tunnelling between branches, on forces from r²SCAN", "program": "The DFT code, phono3py 4.13 and FourPhonon 1.3, with our own scripts for the force constants", "known_error": "In our tests near 300 K, some in PBEsol, crystals that were too anharmonic for this method or had imaginary modes came out at 0.3 to 4 times the measured value."}, "notes": ["An element's sites are numbered in the order in which the structure lists them.", "Wavevectors q are in the reciprocal axes of the conventional cell.", "The remaining notes are on the crystal's structure and ground state.", "The gap in r²SCAN is typically 20 to 30% too narrow, by our tests."], "caution": "Some of these results are doubtful; see the notes after them.", "values": {"conductivity_W_per_m_K": null}, "structure": {"cell": {"a": 6.166, "b": 12.117, "c": 6.985, "beta": 115.51}, "sites": [["K", "4e", 0.1417, 0.1326, 0.386], ["H", "4e", 0.0264, 0.6139, 0.7045], ["H", "4e", 0.4558, 0.7075, 0.2823], ["H", "4e", 0.4711, 0.5192, 0.3106], ["P", "4e", 0.3496, 0.6407, 0.5927], ["O", "4e", 0.0995, 0.6671, 0.5687], ["O", "4e", 0.3667, 0.6208, 0.3856], ["O", "4e", 0.4456, 0.5366, 0.7411], ["O", "4e", 0.475, 0.2386, 0.7889], ["F", "4e", 0.0262, 0.0752, 0.6934]], "relaxed_in": "r²SCAN", "starting_structure": "a measured one from the Crystallography Open Database"}, "ground_state": {"method": "r²SCAN", "program": "dft", "energy_above_hull_meV_per_atom": 0, "magnetic_order": "none"}, "notes_on_the_results": {"notes": ["The conductivity isn't settled, since the calculation gives its phonons a mean width of 14.1% of their frequencies, which is too wide for the method, whose limit is 8%. That width may be the method's error, since the crystal has stiff bonds, with phonons up to 3073 cm⁻¹, and where such bonds swing, as in a molecular ion, this method can overstate four-phonon scattering. Without four-phonon scattering, whose calculated rates are unsure once they are so high, the mean width would be 5.5%. The fitted force constants give no imaginary phonon.", "The solution itself came to 0.93 W/(m K), as a mean over directions. That and the figures below may be far off, and count as no values. In our tests, crystals that were too anharmonic mostly came out at 0.4 to 0.9 times their measured conductivities, but CuI at 4 times. The force constants were fitted to the forces in 70 randomly displaced supercells, with Born charges found by perturbation theory with r²SCAN.", "By direction, the solution came to 0.96 W/(m K) along a, 0.90 along b and 1.29 along c, and its principal values are 0.50, 0.90 and 1.40. The lowest lies 20° from the normal to b and c.", "The heat capacity is 1.93 MJ/(m³ K). In displacements as large as classical thermal motion's, the cubic forces are 16% of the harmonic ones. The strongest bonds set that figure, which says little of a loosely held atom. Over all the modes, most of which carry little heat, the phonons' widths are on average 14.1% of their frequencies, and would be 5.5% without four-phonon scattering. Four-phonon collisions make 42% of the scattering of those that carry the heat.", "Half of the heat is carried by phonons below 40 cm⁻¹, and nine tenths below 250, in a spectrum that reaches 3073 and whose widest gap runs from 1335 to 2302. Half is carried by free paths of over 2.2 nm, in modes that hold 1.3% of the heat capacity. Half is carried by phonons that are faster than 1.8 km/s, and half by those that live longer than 1.1 ps. These medians follow whichever modes still carry the heat, so more scattering can raise them. Those figures are of the mean over directions. In the worst one, half of the heat is carried by modes that hold 0.55% of the heat capacity, and the carriers' velocities have a median component that way of 1.3 km/s, and their lifetimes a median of 1.3 ps. In the best, those are 0.70%, 1.5 km/s and 1.1 ps.", "By frequency, in steps of 50 cm⁻¹ from zero, the shares of the heat are 61, 14, 6, 4, 5, 1, 1, 1, 1 and 1%, with 5% above 500. By branch, counted from the lowest at each wavevector, the first 6 carry 23, 24, 13, 3, 3 and 1%, and the other 114 together 33%.", "These are the 8 modes with the largest shares of the heat on this mesh of 105 wavevectors, each with its number of equivalent wavevectors, its frequency, speed and lifetime, and their joint share: branch 2 at q = (0, 0, 1/5), ×2, 25 cm⁻¹, 2.3 km/s, 7.2 ps, 5.4%; branch 2 at q = (1/7, 0, 0), ×2, 21 cm⁻¹, 2.7 km/s, 4.3 ps, 4.0%; branch 3 at q = (1/7, 0, 0), ×2, 32 cm⁻¹, 3.5 km/s, 2.6 ps, 4.0%; branch 2 at q = (1/7, 1/3, 0), ×4, 34 cm⁻¹, 2.2 km/s, 2.4 ps, 2.9%; branch 1 at q = (0, 1/3, 0), ×2, 14 cm⁻¹, 1.6 km/s, 6.7 ps, 2.7%; branch 1 at q = (1/7, 0, 0), ×2, 14 cm⁻¹, 1.9 km/s, 5.1 ps, 2.3%; branch 1 at q = (1/7, 1/3, 0), ×4, 25 cm⁻¹, 2.1 km/s, 2.0 ps, 2.2%; branch 3 at q = (1/7, 0, −1/5), ×2, 40 cm⁻¹, 3.4 km/s, 1.2 ps, 2.1%. The modes nearest Γ also stand for the longer waves that the mesh misses, so their shares, and those of the lowest frequencies, depend on the mesh. The four-phonon rates are sampled at random, so the lifetime and share of a mode that is scattered mostly that way can be far off.", "It would be 25% higher without four-phonon scattering, the same with one isotope of each element, and the same by relaxation times, which treat every collision as resisting the flow. Tunnelling between modes gives 76% of it, or 0.71 W/(m K), which is left out of the shares of the heat above. Our own correction for the longest sound waves, which phono3py's mesh samples poorly, gives 4% of the conductivity. In grains of 100 nm, whose walls scatter every phonon, it is 0.92 W/(m K), or 99% as much. That includes 0.71 W/(m K) of tunnelling, which was calculated again with the walls' scattering added to the modes' widths. Of the heat in those grains, tunnelling aside, half is carried below 41 cm⁻¹ and nine tenths below 254, and the lowest three branches carry 59%. With tunnelling, the conductivity within such a grain is 0.95 W/(m K) along a, 0.89 along b and 1.28 along c. Tunnelling isn't calculated again for the mean values without four-phonon scattering and with one isotope of each element, but is held at 0.71 W/(m K).", "By the fitted force constants, the lowest optical mode at Γ is 44 cm⁻¹, with 37% of its kinetic energy on O (17% on O4), 33% on K, 16% on F and 13% on P; and the lowest mode of the waves that double the cell, at q = (0, 1/2, 0), is 22 cm⁻¹, with 41% of its kinetic energy on O (11% on O1 and 10% on O3), 26% on K, 19% on P and 13% on F. Under 40 cm⁻¹ the fit can be off by tens of cm⁻¹, and can hide a weak instability. A mode can be low because its atoms are heavy, so these shares needn't show which atom is held most loosely.", "At 300 K its phonons are strongly damped. Heat then also shifts their frequencies, which is left out, and can change the value by a third or more. The widths and the four-phonon share may be too high, and the conductivity too low, since the crystal has stiff bonds, with phonons up to 3073 cm⁻¹, and where such bonds swing, as in a molecular ion, this method can overstate four-phonon scattering. Hydrogen's zero-point motion is large, and its effect on the force constants is left out. In our test, r²SCAN gave LiH 1.5 times its measured conductivity, and NaH 3 times a pressed pellet's.", "A separate calculation of its harmonic spectrum, by frozen waves, found no imaginary mode at its own wavevectors."]}, "run_times": {"this_property": ["Drawing of randomly displaced supercells: 5 s on 4 vCPUs (AMD EPYC).", "r²SCAN single point, 74 runs: from 6 s (120 atoms, 2 k-points) to 24 s (200 atoms, 4 k-points) on 16 vCPUs (AMD EPYC), summing to 16 min.", "r²SCAN DFPT permittivity and Born charges with their ground state (40 atoms, 20 k-points, further k-points of its own for the field's response): 24 s on 16 vCPUs (AMD EPYC).", "phono3py and FourPhonon, phonon Boltzmann transport with three-phonon scattering and randomly sampled four-phonon processes, after a fit of force constants to given forces (40 atoms, 105 three-phonon q-points): 15 min on 16 vCPUs (Intel Xeon).", "Together these used 8.5 vCPU-hours."]}}